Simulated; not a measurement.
{"formula": "Na2LiIrO4", "space_group": "P2/m", "property": "a calculation that gave no result", "of": {"calculation": "magnetocrystalline anisotropy", "settings": {"functional": "r2SCAN", "self-consistent": false}}, "method": {"name": "magnetocrystalline anisotropy, for the crystal as relaxed in r²SCAN", "program": "dft"}, "notes": ["The remaining notes are on the crystal's structure and ground state.", "With spin–orbit coupling a gap in r²SCAN is usually too narrow, so it needn't be nearer the real one than the gap without.", "The magnetic orders were compared without spin–orbit coupling, which is strong on Ir, and can change which is lowest.", "r²SCAN can choose the wrong magnetic order, or give one to a crystal that really has none."], "caution": "The crystal's structure or ground state is in some doubt; see the notes after the results.", "structure": {"cell": {"a": 5.176, "b": 3.139, "c": 5.478, "beta": 108.05}, "sites": [["Na", "1a", 0, 0, 0], ["Na", "1e", 0.5, 0.5, 0], ["Li", "1f", 0, 0.5, 0.5], ["Ir", "1g", 0.5, 0, 0.5], ["O", "2m", 0.2659, 0, 0.7076], ["O", "2n", 0.2815, 0.5, 0.301]], "relaxed_in": "r²SCAN", "starting_structure": "a calculated one from the Alexandria database"}, "ground_state": {"method": "r²SCAN", "program": "dft", "energy_above_hull_meV_per_atom": 0, "magnetic_order": "antiferromagnetic"}, "notes_on_the_results": {"notes": ["The anisotropy is not settled, since second variation couldn't be solved, and self-consistent runs alone aren't made for an order of so low a symmetry. The finest k-mesh has 108 points, with a smearing of 0.05 eV.", "The remaining notes are on the crystal's structure and ground state.", "Without a U, the gap in r²SCAN of a compound with moments on an open d shell can be several times too narrow.", "By the formula's charges, its Ir has four 5d electrons, and in an octahedron spin–orbit coupling usually leaves such an ion with no moment (J = 0). So the real crystal may well have no moments on Ir, and no order of them. In our tests K₂OsBr₆ and Ba₂YIrO₆ kept their moments even with the coupling, though both are really non-magnetic (Warzanowski et al., doi:10.1103/PhysRevB.108.125120, 2023; and Hammerath et al., arXiv:1707.06027, 2017)."]}, "run_times": {"this_calculation": ["r²SCAN single point with force-theorem magnetic anisotropy, stopped by an error (16 atoms, 108 k-points, spin-polarised): 21 s on 16 vCPUs (Intel Xeon).", "r²SCAN single point (16 atoms, 108 k-points, spin-polarised): 8 s on 16 vCPUs (Intel Xeon).", "pymatgen, Ewald sums of magnetic dipoles: 1 s on 4 vCPUs (AMD EPYC).", "Together these used 7.8 vCPU-minutes."]}}